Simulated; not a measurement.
{"series": "Si on In in InP", "what_changes": "the dopant's concentration, and with it the shape of its ordered array", "about": "These values are gathered from the members' own records, and the series may have further members that aren't given here. A pair of members is compared in the methods that have both. The methods disagree on it if two put it in opposite orders, each by more than any stated margin, and it's otherwise too close to tell if one is within that margin. Signs are counted likewise. A percentage is null where the mean size is within the margin. Agreement between methods doesn't show that they're right.", "quantities": [{"quantity": "free electrons for each dopant, with holes negative", "methods_and_checks": ["Plane-wave PAW calculations in VASP 6.6.1 (our patched build) of ordered supercells with the undoped lattice, on r²SCAN's structures (with rVV10 in a layered host), with no spin–orbit coupling. Our own script unfolds their bands onto the host's."], "members": [{"member": "1.56% of the In sites (3.1×10²⁰ cm⁻³)", "note": "In r²SCAN, TASK and LAK its effect on the Fermi level is uncertain.", "r²SCAN": 1.0, "TASK": 1.0, "LAK": 1.0}, {"member": "3.12% of the In sites (6.1×10²⁰ cm⁻³)", "note": "In HSE06, r²SCAN and TASK its effect on the Fermi level is uncertain.", "HSE06": 1.0, "r²SCAN": 1.0, "TASK": 1.0, "LAK": 1.0}, {"member": "3.7% of the In sites (7.3×10²⁰ cm⁻³)", "note": "In r²SCAN its effect on the Fermi level is uncertain.", "HSE06": 1.0, "r²SCAN": 1.0, "TASK": 1.0, "LAK": 1.0}, {"member": "6.25% of the In sites (1.2×10²¹ cm⁻³)", "note": "In LAK it mixes so much with the band that its mass is rough.", "HSE06": 1.0, "r²SCAN": 1.0, "TASK": 1.0, "LAK": 1.0}], "agreement": {"margin": 0.15, "all methods": {"on_each_member's_sign": {"agree": 4, "disagree": 0}, "on_each_pair's_order": {"agree": 0, "disagree": 0, "too_close_to_tell": 6}}, "TASK against r²SCAN": {"on_each_member's_sign": {"agree": 4, "disagree": 0}, "on_each_pair's_order": {"agree": 0, "disagree": 0, "too_close_to_tell": 6}, "mean_difference": 0.0, "mean_absolute_difference_as_percent_of_the_mean_size": 0.0, "mean_absolute_difference_in_changes_between_members_as_percent_of_their_mean_size": null}, "LAK against r²SCAN": {"on_each_member's_sign": {"agree": 4, "disagree": 0}, "on_each_pair's_order": {"agree": 0, "disagree": 0, "too_close_to_tell": 6}, "mean_difference": 0.0, "mean_absolute_difference_as_percent_of_the_mean_size": 0.0, "mean_absolute_difference_in_changes_between_members_as_percent_of_their_mean_size": null}, "HSE06 against r²SCAN": {"on_each_member's_sign": {"agree": 3, "disagree": 0}, "on_each_pair's_order": {"agree": 0, "disagree": 0, "too_close_to_tell": 3}, "mean_difference": 0.0, "mean_absolute_difference_as_percent_of_the_mean_size": 0.0, "mean_absolute_difference_in_changes_between_members_as_percent_of_their_mean_size": null}}}, {"quantity": "the change in the gap between the host's band edges, at the undoped lattice, in eV", "methods_and_checks": ["Plane-wave PAW calculations in VASP 6.6.1 (our patched build) of ordered supercells with the undoped lattice, on r²SCAN's structures (with rVV10 in a layered host), with no spin–orbit coupling. Our own script unfolds their bands onto the host's. None of these functionals has the carriers' dynamical screening, which narrows a real doped crystal's gap, and only the hybrid has part of their exchange. The gap's narrowing by carriers missed our check: for Si in β-Ga₂O₃ and Zn in GaAs, HSE06 gave only about 12% of that inferred from measurements, and the meta-GGAs about 5%. For 11 isovalent dopants in tetrahedral hosts and In₂O₃, HSE06's change of gap, with the lattice free, always had the measured sign, and a median error of 0.02 eV, or 18% (15 to 34% in the meta-GGAs). It missed our check on the differences between one host's dopants. The array's shape matters. For 147 dopants in two shapes of cell, scaled to one concentration, r²SCAN's change of gap differed by a median of 0.012 eV (28% of it), and for one in ten by over 0.04 eV, or more than its own size. The edges are the host's own, at Γ and at Γ, and each is the mean of any states that the dopant splits, at one k-point of the cell. Its own states, a split-off one or another valley may lie further into the gap."], "members": [{"member": "1.56% of the In sites (3.1×10²⁰ cm⁻³)", "note": "In r²SCAN, TASK and LAK its effect on the Fermi level is uncertain.", "r²SCAN": -0.052, "TASK": -0.07, "LAK": -0.069}, {"member": "3.12% of the In sites (6.1×10²⁰ cm⁻³)", "note": "In HSE06, r²SCAN and TASK its effect on the Fermi level is uncertain.", "HSE06": -0.098, "r²SCAN": -0.071, "TASK": -0.1, "LAK": -0.097}, {"member": "3.7% of the In sites (7.3×10²⁰ cm⁻³)", "note": "In r²SCAN its effect on the Fermi level is uncertain.", "HSE06": -0.201, "r²SCAN": -0.143, "TASK": -0.196, "LAK": -0.191}, {"member": "6.25% of the In sites (1.2×10²¹ cm⁻³)", "note": "In LAK it mixes so much with the band that its mass is rough.", "HSE06": -0.121, "r²SCAN": -0.087, "TASK": -0.117, "LAK": -0.115}], "agreement": {"margin": 0.01, "all methods": {"on_each_member's_sign": {"agree": 4, "disagree": 0}, "on_each_pair's_order": {"agree": 6, "disagree": 0}}, "TASK against r²SCAN": {"on_each_member's_sign": {"agree": 4, "disagree": 0}, "on_each_pair's_order": {"agree": 6, "disagree": 0}, "mean_difference": -0.0325, "mean_absolute_difference_as_percent_of_the_mean_size": 36.8, "mean_absolute_difference_in_changes_between_members_as_percent_of_their_mean_size": 36.7}, "LAK against r²SCAN": {"on_each_member's_sign": {"agree": 4, "disagree": 0}, "on_each_pair's_order": {"agree": 6, "disagree": 0}, "mean_difference": -0.0298, "mean_absolute_difference_as_percent_of_the_mean_size": 33.7, "mean_absolute_difference_in_changes_between_members_as_percent_of_their_mean_size": 32.9}, "HSE06 against r²SCAN": {"on_each_member's_sign": {"agree": 3, "disagree": 0}, "on_each_pair's_order": {"agree": 3, "disagree": 0}, "mean_difference": -0.0397, "mean_absolute_difference_as_percent_of_the_mean_size": 39.5, "mean_absolute_difference_in_changes_between_members_as_percent_of_their_mean_size": 43.1}}}, {"quantity": "the Fermi level's depth into the conduction band, in eV", "methods_and_checks": ["Plane-wave PAW calculations in VASP 6.6.1 (our patched build) of ordered supercells with the undoped lattice, on r²SCAN's structures (with rVV10 in a layered host), with no spin–orbit coupling. Our own script unfolds their bands onto the host's. The rise of the absorption edge, or of the Fermi level over the valence edge, missed our check: for 10 donors in oxides and GaN, HSE06's was always above the measured one, by a median of 0.24 eV, or 82%, and the meta-GGAs' by 0.23 to 0.29 eV. It had the right order in 39 of the 41 pairs of one lab's samples that differ by over 0.05 eV. Between two shapes of cell, for 120 donors and acceptors in r²SCAN, the dopant's effect on the Fermi level differed by a median of 0.006 eV (2% of its depth), and for one in ten by over 0.04 eV (9%). Its effect on the mass differed by under 4% of the mass for nine in ten."], "members": [{"member": "1.56% of the In sites (3.1×10²⁰ cm⁻³)", "note": "In r²SCAN, TASK and LAK its effect on the Fermi level is uncertain.", "TASK": 0.681, "LAK": 0.77}, {"member": "3.12% of the In sites (6.1×10²⁰ cm⁻³)", "note": "In HSE06, r²SCAN and TASK its effect on the Fermi level is uncertain.", "HSE06": 1.006, "TASK": 0.767}, {"member": "3.7% of the In sites (7.3×10²⁰ cm⁻³)", "note": "In r²SCAN its effect on the Fermi level is uncertain."}, {"member": "6.25% of the In sites (1.2×10²¹ cm⁻³)", "note": "In LAK it mixes so much with the band that its mass is rough.", "HSE06": 1.023, "TASK": 0.777, "LAK": 0.81}]}, {"quantity": "the electrons' optical mass, in free electron masses", "methods_and_checks": ["Plane-wave PAW calculations in VASP 6.6.1 (our patched build) of ordered supercells with the undoped lattice, on r²SCAN's structures (with rVV10 in a layered host), with no spin–orbit coupling. Our own script unfolds their bands onto the host's. The masses missed our check against measured plasma energies: for 10 pairs of host and dopant, HSE06's median error was 32%, and the meta-GGAs' 19 to 34%. In HSE06, Mo in In₂O₃ got no mass, and counts as a miss. P in Ge was within 1%, Sn in In₂O₃ about 10% too light, C in GaAs 45% too heavy, and Nb in SrTiO₃ 65% too light. Two labs' masses for Al in ZnO themselves differ by a factor of 1.8. Between two shapes of cell, for 120 donors and acceptors in r²SCAN, the dopant's effect on the Fermi level differed by a median of 0.006 eV (2% of its depth), and for one in ten by over 0.04 eV (9%). Its effect on the mass differed by under 4% of the mass for nine in ten."], "members": [{"member": "1.56% of the In sites (3.1×10²⁰ cm⁻³)", "note": "In r²SCAN, TASK and LAK its effect on the Fermi level is uncertain.", "r²SCAN": 0.259, "TASK": 0.292, "LAK": 0.3}, {"member": "3.12% of the In sites (6.1×10²⁰ cm⁻³)", "note": "In HSE06, r²SCAN and TASK its effect on the Fermi level is uncertain.", "HSE06": 0.282, "r²SCAN": 0.285, "TASK": 0.309}, {"member": "3.7% of the In sites (7.3×10²⁰ cm⁻³)", "note": "In r²SCAN its effect on the Fermi level is uncertain.", "r²SCAN": 0.258}, {"member": "6.25% of the In sites (1.2×10²¹ cm⁻³)", "note": "In LAK it mixes so much with the band that its mass is rough.", "HSE06": 0.303, "r²SCAN": 0.315, "TASK": 0.324, "LAK": 0.339}], "agreement": {"margin": 0.02, "all methods": {"on_each_member's_sign": {"agree": 3, "disagree": 0}, "on_each_pair's_order": {"agree": 1, "disagree": 0, "too_close_to_tell": 2}}, "TASK against r²SCAN": {"on_each_member's_sign": {"agree": 3, "disagree": 0}, "on_each_pair's_order": {"agree": 1, "disagree": 0, "too_close_to_tell": 2}, "mean_difference": 0.022, "mean_absolute_difference_as_percent_of_the_mean_size": 7.7, "mean_absolute_difference_in_changes_between_members_as_percent_of_their_mean_size": 42.9}, "LAK against r²SCAN": {"on_each_member's_sign": {"agree": 2, "disagree": 0}, "on_each_pair's_order": {"agree": 1, "disagree": 0}, "mean_difference": 0.0325, "mean_absolute_difference_as_percent_of_the_mean_size": 11.3, "mean_absolute_difference_in_changes_between_members_as_percent_of_their_mean_size": 30.4}, "HSE06 against r²SCAN": {"on_each_member's_sign": {"agree": 2, "disagree": 0}, "on_each_pair's_order": {"agree": 1, "disagree": 0}, "mean_difference": -0.0075, "mean_absolute_difference_as_percent_of_the_mean_size": 2.5, "mean_absolute_difference_in_changes_between_members_as_percent_of_their_mean_size": 30.0}}}, {"quantity": "the electrons' optical mass over that of the undoped host's rigid bands with as many, less one, in %", "methods_and_checks": ["Plane-wave PAW calculations in VASP 6.6.1 (our patched build) of ordered supercells with the undoped lattice, on r²SCAN's structures (with rVV10 in a layered host), with no spin–orbit coupling. Our own script unfolds their bands onto the host's. Between two shapes of cell, for 120 donors and acceptors in r²SCAN, the dopant's effect on the Fermi level differed by a median of 0.006 eV (2% of its depth), and for one in ten by over 0.04 eV (9%). Its effect on the mass differed by under 4% of the mass for nine in ten."], "members": [{"member": "1.56% of the In sites (3.1×10²⁰ cm⁻³)", "note": "In r²SCAN, TASK and LAK its effect on the Fermi level is uncertain.", "r²SCAN": 1.0, "TASK": 10.0, "LAK": 8.0}, {"member": "3.12% of the In sites (6.1×10²⁰ cm⁻³)", "note": "In HSE06, r²SCAN and TASK its effect on the Fermi level is uncertain.", "HSE06": 6.0, "r²SCAN": 6.0, "TASK": 10.0}, {"member": "3.7% of the In sites (7.3×10²⁰ cm⁻³)", "note": "In r²SCAN its effect on the Fermi level is uncertain.", "r²SCAN": -6.0}, {"member": "6.25% of the In sites (1.2×10²¹ cm⁻³)", "note": "In LAK it mixes so much with the band that its mass is rough.", "HSE06": 4.0, "r²SCAN": 5.0, "TASK": 5.0, "LAK": 5.0}], "agreement": {"margin": 8.0, "all methods": {"on_each_member's_sign": {"agree": 0, "disagree": 0, "too_close_to_tell": 3}, "on_each_pair's_order": {"agree": 0, "disagree": 0, "too_close_to_tell": 3}}, "TASK against r²SCAN": {"on_each_member's_sign": {"agree": 0, "disagree": 0, "too_close_to_tell": 3}, "on_each_pair's_order": {"agree": 0, "disagree": 0, "too_close_to_tell": 3}, "mean_difference": 4.33, "mean_absolute_difference_as_percent_of_the_mean_size": null, "mean_absolute_difference_in_changes_between_members_as_percent_of_their_mean_size": null}, "LAK against r²SCAN": {"on_each_member's_sign": {"agree": 0, "disagree": 0, "too_close_to_tell": 2}, "on_each_pair's_order": {"agree": 0, "disagree": 0, "too_close_to_tell": 1}, "mean_difference": 3.5, "mean_absolute_difference_as_percent_of_the_mean_size": null, "mean_absolute_difference_in_changes_between_members_as_percent_of_their_mean_size": null}, "HSE06 against r²SCAN": {"on_each_member's_sign": {"agree": 0, "disagree": 0, "too_close_to_tell": 2}, "on_each_pair's_order": {"agree": 0, "disagree": 0, "too_close_to_tell": 1}, "mean_difference": -0.5, "mean_absolute_difference_as_percent_of_the_mean_size": null, "mean_absolute_difference_in_changes_between_members_as_percent_of_their_mean_size": null}}}, {"quantity": "the rise of the vertical absorption edge with electrons, at the undoped lattice, in eV", "methods_and_checks": ["Plane-wave PAW calculations in VASP 6.6.1 (our patched build) of ordered supercells with the undoped lattice, on r²SCAN's structures (with rVV10 in a layered host), with no spin–orbit coupling. Our own script unfolds their bands onto the host's. None of these functionals has the carriers' dynamical screening, which narrows a real doped crystal's gap, and only the hybrid has part of their exchange. The rise of the absorption edge, or of the Fermi level over the valence edge, missed our check: for 10 donors in oxides and GaN, HSE06's was always above the measured one, by a median of 0.24 eV, or 82%, and the meta-GGAs' by 0.23 to 0.29 eV. It had the right order in 39 of the 41 pairs of one lab's samples that differ by over 0.05 eV."], "members": [{"member": "1.56% of the In sites (3.1×10²⁰ cm⁻³)", "note": "In r²SCAN, TASK and LAK its effect on the Fermi level is uncertain.", "TASK": 0.664, "LAK": 0.757}, {"member": "3.12% of the In sites (6.1×10²⁰ cm⁻³)", "note": "In HSE06, r²SCAN and TASK its effect on the Fermi level is uncertain.", "HSE06": 0.986, "TASK": 0.735}, {"member": "3.7% of the In sites (7.3×10²⁰ cm⁻³)", "note": "In r²SCAN its effect on the Fermi level is uncertain."}, {"member": "6.25% of the In sites (1.2×10²¹ cm⁻³)", "note": "In LAK it mixes so much with the band that its mass is rough.", "HSE06": 0.998, "TASK": 0.749, "LAK": 0.778}]}, {"quantity": "the change in the gap once the lattice is free, in eV", "methods_and_checks": ["Plane-wave PAW calculations in VASP 6.6.1 (our patched build) of ordered supercells with the undoped lattice, on r²SCAN's structures (with rVV10 in a layered host), with no spin–orbit coupling. Our own script unfolds their bands onto the host's. None of these functionals has the carriers' dynamical screening, which narrows a real doped crystal's gap, and only the hybrid has part of their exchange. The gap's narrowing by carriers missed our check: for Si in β-Ga₂O₃ and Zn in GaAs, HSE06 gave only about 12% of that inferred from measurements, and the meta-GGAs about 5%. For 11 isovalent dopants in tetrahedral hosts and In₂O₃, HSE06's change of gap, with the lattice free, always had the measured sign, and a median error of 0.02 eV, or 18% (15 to 34% in the meta-GGAs). It missed our check on the differences between one host's dopants. The array's shape matters. For 147 dopants in two shapes of cell, scaled to one concentration, r²SCAN's change of gap differed by a median of 0.012 eV (28% of it), and for one in ten by over 0.04 eV, or more than its own size. The edges are the host's own, at Γ and at Γ, and each is the mean of any states that the dopant splits, at one k-point of the cell. Its own states, a split-off one or another valley may lie further into the gap. To that is added the undoped host's change of gap, in r²SCAN, under the strain that would free the doped cell."], "members": [{"member": "3.12% of the In sites (6.1×10²⁰ cm⁻³)", "note": "In HSE06, r²SCAN and TASK its effect on the Fermi level is uncertain.", "HSE06": -0.067, "r²SCAN": -0.04, "TASK": -0.069, "LAK": -0.065}, {"member": "3.7% of the In sites (7.3×10²⁰ cm⁻³)", "note": "In r²SCAN its effect on the Fermi level is uncertain.", "HSE06": -0.162, "r²SCAN": -0.105, "TASK": -0.157, "LAK": -0.152}, {"member": "6.25% of the In sites (1.2×10²¹ cm⁻³)", "note": "In LAK it mixes so much with the band that its mass is rough.", "HSE06": -0.057, "r²SCAN": -0.023, "TASK": -0.053, "LAK": -0.051}], "agreement": {"margin": 0.01, "all methods": {"on_each_member's_sign": {"agree": 3, "disagree": 0}, "on_each_pair's_order": {"agree": 2, "disagree": 0, "too_close_to_tell": 1}}, "r²SCAN against HSE06": {"on_each_member's_sign": {"agree": 3, "disagree": 0}, "on_each_pair's_order": {"agree": 2, "disagree": 0, "too_close_to_tell": 1}, "mean_difference": 0.0393, "mean_absolute_difference_as_percent_of_the_mean_size": 41.3, "mean_absolute_difference_in_changes_between_members_as_percent_of_their_mean_size": 28.6}, "TASK against HSE06": {"on_each_member's_sign": {"agree": 3, "disagree": 0}, "on_each_pair's_order": {"agree": 2, "disagree": 0, "too_close_to_tell": 1}, "mean_difference": 0.00233, "mean_absolute_difference_as_percent_of_the_mean_size": 3.8, "mean_absolute_difference_in_changes_between_members_as_percent_of_their_mean_size": 6.7}, "LAK against HSE06": {"on_each_member's_sign": {"agree": 3, "disagree": 0}, "on_each_pair's_order": {"agree": 2, "disagree": 0, "too_close_to_tell": 1}, "mean_difference": 0.006, "mean_absolute_difference_as_percent_of_the_mean_size": 6.3, "mean_absolute_difference_in_changes_between_members_as_percent_of_their_mean_size": 7.6}}}, {"quantity": "the lattice's mean linear strain over the dopants' density, in Å³", "methods_and_checks": ["r²SCAN in VASP 6.6.1 (our patched build): the stress of an ordered supercell, relaxed at the undoped lattice, over the host's stiffness. Against measured lattices, for 17 dopants in Si, Ge, diamond, GaAs, GaSb and two oxides, the median error in the strain over the dopants' density was 0.25 Å³, or 9%, with every sign right, which passed our check. In those oxides, Nb's in SrTiO₃ was 1% too large, and Sn's in In₂O₃ 37% too small. It has no layered host. "], "members": [{"member": "3.12% of the In sites (6.1×10²⁰ cm⁻³)", "note": "In HSE06, r²SCAN and TASK its effect on the Fermi level is uncertain.", "r²SCAN": -2.9}, {"member": "3.7% of the In sites (7.3×10²⁰ cm⁻³)", "note": "In r²SCAN its effect on the Fermi level is uncertain.", "r²SCAN": -3.03}, {"member": "6.25% of the In sites (1.2×10²¹ cm⁻³)", "note": "In LAK it mixes so much with the band that its mass is rough.", "r²SCAN": -2.98}]}]}